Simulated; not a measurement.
{"formula": "MgRh2Ge2", "space_group": "I4/mmm", "property": "band gap", "method": {"name": "HSE06, without phonons or spin–orbit coupling", "program": "dft", "known_error": "In our tests HSE06 closed several narrow gaps, of up to 0.3 eV, and an optical one of 0.75 eV. A zero can also be false where the real crystal has a lower symmetry."}, "structure": {"cell": {"a": 4.106, "c": 10.006}, "sites": [["Mg", "2a", 0, 0, 0], ["Rh", "4d", 0, 0.5, 0.25], ["Ge", "4e", 0, 0, 0.3783]], "relaxed_in": "r²SCAN", "starting_structure": "a calculated one from the Open Quantum Materials Database"}, "values": {"band_gap_eV": 0.0}, "ground_state": {"method": "r²SCAN", "program": "dft", "energy_above_hull_meV_per_atom": 76, "band_gap_eV": 0.0, "magnetic_order": "none"}, "run_times": {"this_property": ["HSE06 single point with band energies (5 atoms, 243 k-points, bands at 6 k-points): 8 s on 16 vCPUs (AMD EPYC)."]}}